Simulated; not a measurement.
{"formula": "MnSc2Se4", "space_group": "Fd-3m", "property": "dielectric response", "method": {"name": "r²SCAN finite displacements for the vibrations and the Born charges, by forces and Berry phases, and PBEsol+U (U = 3.9 eV on Mn) perturbation theory for the electronic permittivity, at 0 K, in its magnetic order and averaged over that order's domains", "program": "dft", "known_error": "In our tests on magnetic insulators, nearly all with a U, PBEsol's electronic permittivity on its own structures was typically 17% above the measured one (17 crystals, whose mean errors ran from 5 to 40%), and in CrN, where it stood in as it does here, both permittivities were about 35% above those of one measured film."}, "notes": ["The indices and the reflectance, at normal incidence, hold well below the gap and above the vibrations, and the polarisability is by Clausius and Mossotti's relation.", "Tensors have x along a and y in the plane of a and b, and a Born tensor is that of the atom at its site's listed position, with a row for each direction of the field.", "The listed frequencies are harmonic, at Γ and transverse, with each degenerate set given once. Stability away from Γ wasn't calculated.", "The remaining notes are on the crystal's structure and ground state.", "r²SCAN can choose the wrong magnetic order, or give one to a crystal that really has none."], "caution": "Some of these results are doubtful; see the notes after them.", "values": {"static_permittivity": 16.3, "electronic_permittivity": 8.4, "ionic_permittivity": 7.92, "refractive_index": 2.9, "principal_refractive_indices": [2.899, 2.899, 2.899], "birefringence": 0.0, "reflectance_below_the_gap": 0.237, "electronic_polarisability_Å3_per_formula_unit": 29.2, "static_permittivity_tensor": [[16.3, 0, 0], [0, 16.3, 0], [0, 0, 16.3]], "electronic_permittivity_tensor": [[8.4, 0, 0], [0, 8.4, 0], [0, 0, 8.4]], "born_charges_e": [{"site": "Mn", "mean": 2.45}, {"site": "Sc", "mean": 3.71, "tensor": [[3.71, 0.65, 0.65], [0.65, 3.71, 0.65], [0.65, 0.65, 3.71]]}, {"site": "Se", "mean": -2.47, "tensor": [[-2.47, -0.15, -0.15], [-0.15, -2.47, -0.15], [-0.15, -0.15, -2.47]]}], "infrared_active_frequencies_cm-1": [83, 188, 208, 279], "permittivity_that_each_adds": [0.36, 4.66, 2.49, 0.42], "other_optical_frequencies_cm-1": [70, 107, 112, 121, 125, 161, 184, 187, 194, 212, 217, 299], "highest_polar_longitudinal_frequency_cm-1": 298}, "structure": {"origin_choice": 2, "cell": {"a": 11.119}, "sites": [["Mn", "8a", 0.125, 0.125, 0.125], ["Sc", "16d", 0.5, 0.5, 0.5], ["Se", "32e", 0.2564, 0.2564, 0.2564]], "relaxed_in": "r²SCAN", "starting_structure": "a calculated one from the Materials Project"}, "ground_state": {"method": "r²SCAN", "program": "dft", "energy_above_hull_meV_per_atom": 0, "magnetic_order": "antiferromagnetic"}, "notes_on_the_results": {"notes": ["Perturbation theory here doesn't take r²SCAN with spin, so the electronic permittivity is PBEsol+U's, on the same structure. HSE06 gave no electronic permittivity. The response to a field didn't converge with the k-points of our usual mesh, and no finer one was run. So PBEsol stood in for HSE06, with a U of 3.9 eV on Mn. In our tests PBEsol+U's value was 8 to 34% above HSE06's in seven magnets, and 81% in one with a narrow gap, so it doesn't compare well with another crystal's in HSE06.", "Of the 7.92 that the ions add to the mean permittivity, 4.66 comes from the vibration at 188 cm⁻¹ (kinetic energy 74% Sc and 23% Se) and 2.49 from that at 208 cm⁻¹ (56% Mn and 38% Se). The lowest vibration that adds 0.1 or more is at 83 cm⁻¹ (59% Se, 28% Mn and 13% Sc), and adds 0.36. The polar vibrations' mean frequency, weighted by what each adds and taken over inverse squares, is 179 cm⁻¹.", "The lowest optical vibration's kinetic energy is 70% Se and 30% Sc, and the highest one's 90% Sc.", "With so narrow a gap the electronic permittivity can be far off.", "The structure's symmetry forbids piezoelectricity.", "For comparison, the crystal was relaxed again and calculated wholly in PBEsol, with a U of 3.9 eV on Mn. Its volume there is 1.5% smaller. That gives a mean electronic permittivity of 8.40 and a static one of 17.2, with the lowest vibration at 61 cm⁻¹. That relaxation, and any run in PBEsol with phonons or Berry phases, count in this record's times, but not in its values.", "The remaining notes are on the crystal's structure and ground state.", "Without a U, the gap in r²SCAN of a compound with moments on an open d shell can be several times too narrow."]}, "run_times": {"this_property": ["r²SCAN finite-difference Γ-point phonons with their ground state (28 atoms, 36 k-points, spin-polarised): 35 min on 16 vCPUs (AMD EPYC).", "r²SCAN single point with Berry-phase polarisation, 16 runs (28 atoms, 100 k-points, spin-polarised): 4.8 to 13 min each on 16 vCPUs (AMD EPYC), summing to 2.6 h.", "HSE06 single point (28 atoms, 18 k-points, spin-polarised): 82 s on 16 vCPUs (AMD EPYC).", "HSE06 DFPT permittivity and Born charges with their ground state (28 atoms, 18 k-points, spin-polarised): 4.4 h on 32 vCPUs (AMD EPYC).", "PBEsol+U single point (28 atoms, 18 k-points, spin-polarised): 29 s on 4 vCPUs (AMD EPYC).", "PBEsol+U single point, 2 runs (28 atoms, 64 k-points, spin-polarised): 20 to 32 s each on 16 vCPUs (AMD EPYC).", "PBEsol+U single point with band energies, 4 runs (28 atoms, 64 k-points, spin-polarised): from 33 s (bands at 7 k-points) to 1.8 min (bands at 104 k-points) on 16 vCPUs (AMD EPYC), summing to 4.7 min.", "PBEsol+U DFPT permittivity and Born charges with their ground state (28 atoms, 36 k-points, 384-point k-mesh for the field's response in a reduced basis, spin-polarised): 22 min on 32 vCPUs (Intel Xeon).", "PBEsol+U relaxation (28 atoms, 36 k-points, spin-polarised, 5 steps): 20 s on 16 vCPUs (AMD EPYC).", "PBEsol+U DFPT Γ-point phonons, permittivity and Born charges with their ground state (28 atoms, 36 k-points, spin-polarised): 79 min on 32 vCPUs (AMD EPYC).", "Together these used 248 vCPU-hours."]}}